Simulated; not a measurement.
{"formula": "Cu2(PO4)F", "space_group": "C2/c", "property": "a calculation that gave no result", "of": {"calculation": "a search for hops corrected in HSE06", "settings": {"ion": "F", "by": "interstitial", "directions": 1}}, "method": {"name": "a search for hops corrected in HSE06, for the crystal as relaxed in r²SCAN", "program": "dft"}, "notes": ["The remaining notes are on the crystal's structure and ground state.", "r²SCAN can choose the wrong magnetic order, or give one to a crystal that really has none."], "caution": "The crystal's structure or ground state is in some doubt; see the notes after the results.", "structure": {"cell": {"a": 12.71, "b": 6.179, "c": 10.051, "beta": 119.2}, "sites": [["Cu", "8f", 0.0618, 0.2422, 0.0026], ["Cu", "8f", 0.1524, 0.3832, 0.3489], ["P", "8f", 0.1717, 0.1082, 0.8013], ["O", "8f", 0.0769, 0.0738, 0.6349], ["O", "8f", 0.137, 0.3046, 0.8679], ["O", "8f", 0.1824, 0.0853, 0.402], ["O", "8f", 0.2041, 0.3466, 0.1889], ["F", "8f", 0.0256, 0.3794, 0.4042]], "relaxed_in": "r²SCAN", "starting_structure": "a measured one from the Crystallography Open Database"}, "ground_state": {"method": "r²SCAN", "program": "dft", "energy_above_hull_meV_per_atom": 0, "magnetic_order": "antiferromagnetic"}, "notes_on_the_results": {"notes": ["No barrier is given for interstitial F, since DFT moves the atoms at the two ends of one hop by over a third of its length in all, so one end may have slid into the other. The search ran in the learned potential PET-OMat, in a supercell of 128 atoms that repeats every 11.7 Å, with the crystal's lattice held. The interstitial is made by adding F⁻, against a uniform background charge. The lattice is r²SCAN's, and HSE06's own could give another barrier. r²SCAN by the DFT code ran first, and put the saddle that seems to limit the path at 0.12 eV above one form of the interstitial, which needn't be the lowest in r²SCAN, with no correction for the cell's size. That isn't HSE06's value. As the potential relaxes it, without DFT, the interstitial can rest in several forms. Form A is spread out, with 4 F atoms off their sites in place of 3, whose sites span 5.24 Å. Form B, which is 0.21 eV higher, is a pair of F atoms 6.64 Å apart that share one F site (2 atoms of O have moved up to 1.6 Å). Form C, which is 0.36 eV higher, is spread out, with 4 F atoms off their sites in place of 3, whose sites span 9.12 Å. Form D, which is 0.32 eV higher, is a pair of F atoms 2.41 Å apart that share one F site. Form E, which is 0.60 eV higher, is at (0.14, 0.69, 0.15), with 1 P at 1.72 Å, 4 O at 2.24 to 2.50 Å and 2 Cu at 2.42 to 2.72 Å. Form F, which is 0.58 eV higher, is at (0.67, 0.47, 0.05), with 2 Cu at 1.90 Å and 6 O at 2.33 to 2.65 Å. Energies are counted from the interstitial's lowest form, and the potential's values, with the same correction for the cell's size, are in brackets. Those values, all of the potential's other figures below and the lengths of the hops come from structures that the potential relaxed and DFT didn't. The interstitial's hops calculated in HSE06 are one from form A to form A, in which 2 atoms move together, by 0.85 and 0.85 Å, with its saddle at 0.05 eV (0.01); one from form A to form A, in which 2 atoms move together, by 1.04 and 1.04 Å, at 0.08 eV (0.00). The potential's own energies, on structures that it relaxed and DFT didn't, give 0.01 eV. Taken as they stand, DFT's give a path along c at 0.08 eV, which includes −0.02 eV for the cell's size, from structures that the potential relaxed and DFT didn't. That figure fails a check, so it may be far off, and doesn't count as a value. In the supercell the potential has 0.01 eV for the saddle that limits its own easiest path, and on the same structures, with no atom moved, a second potential, MACE-MPA-0, has 0.02 eV.", "The remaining notes are on the crystal's structure and ground state.", "Without a U, the gap in r²SCAN of a compound with moments on an open d shell can be several times too narrow."]}, "run_times": {"this_calculation": ["PBEsol+U single point, 2 runs (64 atoms, 6 k-points, spin-polarised): 11 to 13 s each on 16 vCPUs (AMD EPYC).", "PBEsol+U search for the lowest filling of the orbitals (64 atoms, 6 k-points, spin-polarised, light settings): 17 s on 16 vCPUs (AMD EPYC).", "HSE06 single point, 2 runs (64 atoms, 2 k-points, spin-polarised): 42 to 54 s each on 16 vCPUs (AMD EPYC).", "HSE06 single point, 10 runs (129 atoms, 1 k-point, spin-polarised, charged cell): 3.0 to 4.2 min each on 32 vCPUs (AMD EPYC), summing to 34 min.", "r²SCAN single point (64 atoms, 2 k-points, spin-polarised): 26 s on 4 vCPUs (AMD EPYC).", "r²SCAN single point, 12 runs (129 atoms, 1 k-point, spin-polarised, charged cell): 29 to 38 s each on 16 vCPUs (AMD EPYC), summing to 6.6 min.", "The learned potential PET-OMat, relaxations and nudged elastic bands for an interstitial's hops, then single points of the smaller cell in MACE-MPA-0 (129 atoms, at least 32 paths, minima and saddles relaxed again with 257 atoms): 3.2 h on 16 vCPUs (AMD EPYC).", "The learned potential PET-OMat, finite-difference Hessian to precondition DFT's steps, 3 runs (129 atoms): 2.4 to 2.5 min each on 4 vCPUs (AMD EPYC), summing to 7.4 min.", "Together these used 72 vCPU-hours."]}}